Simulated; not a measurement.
{"formula": "Zr3Sn2Se8", "space_group": "C2/m", "property": "point defect", "of": {"defect": "F on Se's site", "site": ["Se", "4i", 0.3835, 0, 0.5614]}, "method": {"name": "HSE06 supercell at one k-point, with the atoms held where r²SCAN+rVV10 left them after a search in PBEsol, and corrected for its size", "program": "VASP 6.6.1, with our DFT code for the band gap and the permittivities, and pydefect 0.10.1 for the correction"}, "notes": ["Only the nearest neighbours are listed, so longer bonds may be left out.", "A shallow level's depth isn't the hybrid's own, since the model takes its mass and permittivity from the study in r²SCAN."], "caution": "Some of these results are doubtful; see the notes after them.", "structure": {"cell": {"a": 14.494, "b": 7.68, "c": 6.749, "beta": 107.25}, "sites": [["Zr", "2a", 0, 0, 0], ["Zr", "4h", 0, 0.2623, 0.5], ["Sn", "4i", 0.2513, 0, 0.8341], ["Se", "4i", 0.1093, 0, 0.3982], ["Se", "4i", 0.3835, 0, 0.5614], ["Se", "8j", 0.1119, 0.2426, 0.9013]], "relaxed_in": "r²SCAN+rVV10", "starting_structure": "a calculated one from the Alexandria database"}, "values": {"host_band_gap_eV": 0.9, "stable_charges": [1, 0], "transition_levels": [{"charges": "+1/0", "above_valence_band_eV": 0.9, "below_conduction_band_eV": 0.0, "kind": "shallow donor"}]}, "ground_state": {"method": "r²SCAN+rVV10", "program": "our DFT code", "energy_above_hull_meV_per_atom": 82, "magnetic_order": "none"}, "notes_on_the_results": {"notes": ["Charges from +1 to −1 were calculated, in a supercell of 52 atoms whose images lie 10.2 Å apart. There, at one mean-value k-point, away from Γ, VASP relaxed twelve defect structures with PBEsol, and then, with r²SCAN+rVV10, the best at each charge that the defect held. A relaxation stops, often at its first step in the second functional, once it is predicted to gain under 4 meV more in the first or 8 meV in the second, and that gain is counted. One that runs out of steps may have up to 50 meV left. The size correction (after Kumagai and Oba) uses a static permittivity of 35 to 97 by axis. Of three sites it is on the one that is lowest at a charge of +1, by 0.28 and 0.74 eV in PBEsol. Its other charges were started only there, and on another site its levels may differ.", "VASP then ran HSE06 on two of the defect's structures and on the perfect cell, with the atoms held. Those are the states that were stable in r²SCAN or might become so, and the hybrid hasn't tested any other charge. The valence-band top is the perfect cell's highest level, moved by r²SCAN's step from its k-point to the true top, and the gap of 0.9 eV is HSE06's by our DFT code. These values leave out spin–orbit coupling, which hardly changes the ground state's gap.", "As the Fermi level rises through the gap, the defect's charge goes from +1 to 0. (+1/0) is shallow: no deeper state of its electron was found, and a hydrogen-like model with a calculated band mass of 0.4 free-electron masses binds it by under 0.01 eV. No negative state was found to be stable in the gap.", "Counting from the valence-band top, the study from r²SCAN+rVV10's energies, in the same gap, has (+1/0) shallow, under 0.01 eV from the conduction-band bottom by a hydrogen-like model.", "At a charge of +1, it has 2 Zr at 2.16 Å, where Se had 2 Zr at 2.60 Å and 1 Sn at 3.03 Å (of which 1 Sn is now 3.78 Å away), and lies 0.8 Å off the site.", "In HSE06 some of the charge is in a band at a charge of 0, so that state is left out.", "At a charge of −1 the extra electrons spread widely from each of the search's usual starting structures that settled in PBEsol, whose conduction band lies too low. So four distorted starting structures were relaxed again at a k-point where that band lies 0.22 eV higher. None gave a settled structure with those electrons localised in the gap. A DX centre isn't ruled out.", "These further numbers aren't settled. A state at a charge of 0 isn't counted, since some of the charge is in a band. If it is counted, then by HSE06's own states, at +1 and 0, (+1/0) lies 0.15 eV inside the conduction band. The energy of so spread an electron depends on the cell. At its one k-point, the perfect crystal's lowest empty level lies 0.22 eV above the conduction-band bottom, and the electron gains up to 0.09 eV by exchange with itself.", "The remaining notes are on the crystal's structure and ground state.", "At its size, the gap in r²SCAN+rVV10 is typically 20 to 40% too narrow, by our tests, and can be under half the real one."], "on_the_method": {"known_error": "Twenty donors' levels were 0.13 eV from measured ones on average, but the eight deeper than 0.1 eV were 0.3 off and the worst 1.2."}}, "run_times": {"this_property": ["Our DFT code, r²SCAN single point, 2 runs (13 atoms): 13 s (30 k-points) and 20 s (120 k-points) on 4 vCPUs (Intel Xeon).", "Our DFT code, r²SCAN single point with band energies, 2 runs (13 atoms, 72 k-points): 12 s (bands at 37 k-points) and 16 s (bands at 117 k-points) on 16 vCPUs (AMD EPYC).", "Our DFT code, r²SCAN single point with band energies, 2 runs (13 atoms): 17 s (60 k-points, bands at 4 k-points) and 19 s (72 k-points, bands at 17 k-points) on 4 vCPUs.", "Our DFT code, HSE06 single point with band energies (13 atoms, 48 k-points, bands at 3 k-points): 7.1 min on 16 vCPUs (Intel Xeon).", "Our DFT code, r²SCAN DFPT Γ-point phonons, permittivity and Born charges with their ground state (13 atoms, 72 k-points, 252-point k-mesh for the density and further k-points of its own for the field's response): 5.4 min on 16 vCPUs (Intel Xeon).", "pydefect, finite-size charge corrections, 12 runs: 2 to 3 s each on 4 vCPUs, summing to 27 s.", "Its runs, timed or not, include those on the perfect crystal, and the semilocal search for the defect's structures."]}}